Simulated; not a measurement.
{"material": "amorphous Mg₅₀Zr₅₀ oxide", "nominal_atomic_percent": {"Mg": 20.0, "O": 60.0, "Zr": 20.0}, "how_its_cells_were_made": "The learned potential PET-MAD-S 1.6 cooled 6 melts of about 100 atoms (starting temperature 3500 to 3900 K) at 79 to 710 K/ps, with its pressure corrected to DFT's, to 45% of their starting temperature, and then to 300 K in a few ps. VASP, in r²SCAN+rVV10 without spin, then relaxed each glass's atoms and volume at 0 K. Springs kept the hot anions from pairing. So fast a quench leaves more disorder than a real glass has, and the composition may really crystallise or unmix.", "cell": "Number 3 of 6. One cell's values scatter about the glass's.", "atoms_in_the_cell": {"Mg": 20, "O": 60, "Zr": 20}, "structure": {"method": "A learned potential's quench, last relaxed in r²SCAN+rVV10 by our DFT code.", "cubic_cell_side_angstrom": 10.611, "positions_angstrom": {"Mg": [[3.5, 8.68, 6.84], [6.58, 2.18, 4.1], [3.7, 3.77, 4.15], [5.51, 4.39, 1.58], [8.24, 10.14, 3.2], [4.61, 5.98, 7.2], [4.72, 8.32, 9.87], [5.58, 2.85, 6.85], [6.73, 5.53, 9.87], [8.23, 5.19, 2.88], [0.67, 2.97, 6.99], [5.68, 0.14, 8.1], [9.61, 5.89, 8.07], [8.48, 2.74, 8.42], [3.72, 1.02, 4.61], [10.43, 7.7, 1.36], [2.78, 10.33, 10.33], [0.16, 1.35, 9.34], [10.55, 10.6, 1.83], [4.88, 6.41, 4.41]], "O": [[5.43, 3.95, 10.27], [8.96, 7.06, 2.53], [3.49, 1.61, 0.28], [3.48, 5.38, 5.28], [0.81, 4.94, 7.74], [9.82, 9.49, 6.02], [3.47, 4.74, 8.23], [7.52, 8.51, 4.18], [6.46, 9.26, 9.38], [3.81, 9.72, 8.64], [4.45, 1.82, 8.12], [6.8, 5.83, 1.26], [3.59, 2.2, 2.87], [5.06, 0.03, 3.34], [9.51, 5.45, 4.45], [6.49, 0.95, 0.2], [1.89, 10.51, 1.48], [0.97, 3.88, 5.23], [7.23, 9.23, 1.56], [8.08, 3.37, 4.49], [4.02, 5.1, 2.61], [6.88, 9.64, 6.77], [8.19, 6.68, 9.14], [4.28, 9.61, 0.85], [6.3, 2.65, 2.17], [9.88, 9.32, 0.46], [5.57, 6.87, 8.75], [4.37, 10.45, 6.15], [4.95, 2.58, 5.07], [9.82, 1.42, 5.1], [10.17, 9.43, 3.45], [2.24, 4.32, 10.56], [8.48, 6.95, 6.41], [0.53, 6.1, 0.36], [8.74, 3.87, 10.13], [7.09, 1.68, 7.45], [8.78, 1.27, 9.89], [8.9, 4.23, 7.24], [0.78, 7.3, 5.21], [6.09, 4.75, 6.76], [2.52, 9.99, 4.07], [0.39, 7.31, 8.58], [1.26, 10.39, 9.07], [6.72, 5.86, 3.98], [0.43, 2.27, 0.38], [2.04, 1.46, 5.79], [2.75, 6.97, 7.38], [3.25, 6.9, 10.58], [1.7, 9.64, 6.63], [1.88, 2.29, 8.49], [5.13, 7.7, 6.01], [1.21, 4.09, 2.32], [9.21, 3.7, 2.09], [8.75, 0.89, 1.92], [9.94, 1.58, 7.59], [1.81, 7.53, 2.3], [8.83, 9.54, 8.42], [0.66, 1.5, 3.16], [4.88, 7.99, 3.22], [7.31, 0.47, 4.71]], "Zr": [[0.71, 10.55, 4.91], [8.46, 0.48, 6.49], [3.71, 3.22, 9.44], [6.85, 7.52, 2.43], [1.96, 2.09, 1.76], [2.46, 5.77, 1.54], [7.96, 2.33, 0.86], [0.15, 9.11, 7.95], [3.15, 9.05, 2.51], [5.82, 9.46, 5.01], [9.49, 7.57, 4.59], [10.51, 4.2, 0.57], [5.03, 0.94, 1.53], [2.71, 0.7, 7.53], [1.64, 5.73, 5.97], [8.1, 10.02, 10.41], [2.04, 6.06, 9.08], [7.8, 4.98, 5.77], [7.16, 7.89, 7.95], [10.14, 3.15, 4.02]]}}, "density": {"method": "The volume that VASP's r²SCAN+rVV10 gave after the learned potential's quench.", "known_error": "It was 4% from the measured density (root mean square) in 45 oxide glasses and dense films.", "g_per_cm3": 4.55}, "thermal_conductivity": {"method": "Calculated by the harmonic theory of Allen and Feldman, in r²SCAN+rVV10 without spin, by our plane-wave PAW DFT code. That relaxed the cell's atoms again at its volume, to 0.003 eV/Å, and found its force constants by perturbation theory, at 500 eV and Γ. They were interpolated to 4×4×4 wavevectors, with the long-ranged forces of the Born charges. A mode's diffusivity sums its couplings to the others by the heat flux, and we gave that sum's delta function a Gaussian's standard deviation of 1.2 meV, which is four spacings of the lower half of the modes. The modes have Bose–Einstein statistics, and the structure is frozen at every temperature. Anharmonicity, the long free paths of sound waves, any electrons' heat and a film's interfaces are left out.", "known_error": "It usually reads low, and it failed its check on films. For about 55 bulk oxide glasses at room temperature, it gave a median 0.8 of the measured value, and 0.65 to 1.1 for eight in ten. About a quarter of those were measured as diffusivities, which we multiplied by our own heat capacities. For 19 oxide and nitride films the median was 0.8 too, but that range was 0.5 to 1.6, and it predicted the changes between one laboratory's films no better than assuming none. In–Zn and In–Ga–Zn oxides read 0.45 to 0.75, and no oxide of Hf or Zr could be checked. Other temperatures are nearly unchecked, and the cold values can be much lower still, as Si₃N₄'s was at 100 K.", "at_300_k_w_per_m_k": 1.11, "along_x_y_and_z_at_300_k_w_per_m_k": [1.11, 1.16, 1.07], "by_temperature_w_per_m_k": {"100 K": 0.507, "150 K": 0.745, "200 K": 0.915, "250 K": 1.03, "300 K": 1.11, "400 K": 1.21, "500 K": 1.26, "600 K": 1.3}}, "dielectric_response": {"method": "Perturbation theory in r²SCAN+rVV10 by our DFT code, on a shifted 2×2×2 mesh, with the ions' part from the harmonic modes at Γ. One soft mode can dominate that part in a cell.", "known_error": "These weren't themselves checked against measurements. In 356 oxide cells both constants were a median 2% above those of a method in VASP, whose static constant erred by about 25% against measured oxides. That one was 1.6 to 1.8 times too high for five of nine films with much La or Zr, and only 0.4 to 0.6 of the four highest measured constants, those of Nb₂O₅, SrTa₂O₆, LaLuO₃ and a bismuth borate.", "electronic_dielectric_constant": 3.93, "static_dielectric_constant": 19.0, "mean_born_charges_e": {"Mg": 2.11, "O": -2.3, "Zr": 4.78}}, "notes_on_the_results": {"remarks": ["2 of the 6 melts showed Bragg peaks at first, and ended amorphous only when cooled again, faster."]}, "run_times": ["r²SCAN+rVV10 relaxation, perturbation theory with a field and Allen–Feldman sums in our DFT code (100 atoms): 464 s on 16 vCPUs (AMD EPYC)."]}